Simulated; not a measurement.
{"formula": "BaCO3", "space_group": "Pmmn", "property": "point defect", "of": {"defect": "K on Ba's site"}, "method": {"name": "HSE06 supercell at one k-point, with the atoms held where r²SCAN left them after a search in PBEsol, and corrected for its size", "program": "VASP 6.6.1, with our DFT code for the band gap and the permittivities, and pydefect 0.10.1 for the correction", "known_error": "Only two deep acceptors' levels were checked, which were 0.06 and 0.13 eV deeper than measured; it binds localised holes less deeply than our study in r²SCAN, by up to 2 eV in the widest gaps."}, "notes": ["Charges from +1 to −1 were calculated, in a supercell of 80 atoms whose images lie 10.8 Å apart. There, at one mean-value k-point, away from Γ, VASP relaxed eight defect structures with PBEsol, and then, with r²SCAN, the best at each charge that the defect held. A relaxation stops, often at its first step in the second functional, once it is predicted to gain under 4 meV more in the first or 8 meV in the second, and that gain is counted. One that runs out of steps may have up to 50 meV left. The size correction (after Kumagai and Oba) uses a static permittivity of 10.7 to 15.8 by axis.", "Only the nearest neighbours are listed, so longer bonds may be left out.", "The remaining notes are on the crystal's structure and ground state.", "The gap in r²SCAN is typically 20 to 30% too narrow, by our tests."], "caution": "Some of these results are doubtful; see the notes after them.", "values": {"host_band_gap_eV": 6.47, "stable_charges": [0, -1], "further_charges_may_be_stable": true, "transition_levels": [{"charges": "0/-1", "above_valence_band_eV": null, "below_conduction_band_eV": null}]}, "structure": {"origin_choice": 2, "cell": {"a": 5.188, "b": 5.539, "c": 4.627}, "sites": [["Ba", "2a", 0.25, 0.25, 0.1226], ["C", "2b", 0.25, 0.75, 0.4952], ["O", "2b", 0.25, 0.75, 0.216], ["O", "4e", 0.25, 0.5486, 0.6342]], "relaxed_in": "r²SCAN", "starting_structure": "a calculated one from the Materials Cloud three-dimensional crystals database, as copied in the data set Massive Atomic Diversity"}, "ground_state": {"method": "r²SCAN", "program": "our DFT code", "energy_above_hull_meV_per_atom": 47, "magnetic_order": "none"}, "notes_on_the_results": {"notes": ["VASP then ran HSE06 on two of the defect's structures and on the perfect cell, with the atoms held. Those are the states that were stable in r²SCAN or might become so, and the hybrid hasn't tested any other charge. The valence-band top is the perfect cell's highest level, moved by r²SCAN's step from its k-point to the true top, and the gap of 6.5 eV is HSE06's by our DFT code.", "As the Fermi level rises through the gap, the defect's charge goes from 0 to −1. (0/−1) isn't settled: at a charge of 0, the study in r²SCAN, with self-interaction taken out, traps its hole, and the hybrid binds it less than that study does, and by under 0.6 eV if at all, on a structure from that study. It isn't known whether the defect can turn positive.", "Counting from the valence-band top, the study from r²SCAN's energies, in the same gap, has (0/−1) at 1.26 eV. That study's energy at a charge of 0 isn't plain r²SCAN's, whose self-interaction tends to spread a carrier. The trapped hole's energy is taken from its orbital, as calculated in the same structure without that carrier.", "At a charge of −1, it has 12 O at 2.82 to 3.14 Å and 4 C at 3.15 to 3.27 Å, where Ba had 12 O at 2.80 to 3.04 Å and 4 C at 3.14 to 3.26 Å.", "With self-interaction taken out, the study in r²SCAN traps a hole 1.26 eV from the valence-band top, at a charge of 0. Methods can differ by half an eV or more on such a carrier, even on one structure.", "These further numbers aren't settled. A state at a charge of 0 isn't counted, since a carrier is bound less than in r²SCAN with its self-interaction taken out. If it is counted, then by HSE06's own states, at 0 and −1, (0/−1) lies 0.37 eV above the valence-band top. The energy of so spread a hole depends on the cell. At its one k-point, the perfect crystal's highest filled level lies 0.14 eV below the valence-band top, and the hole gains up to 0.12 eV by exchange with itself.", "No starting structure put a second hole into the first one's distortion, so a state with two may lie lower than any here, which would deepen its level or add one.", "HSE06 often makes so wide a gap too narrow, by a few tenths of an eV or, in the widest, by over 2 eV, so levels may lie further from one edge or both than is given, and one just inside the true gap may be missed.", "The remaining notes are on the crystal's structure and ground state.", "The crystal lies 47 meV per atom above another structure of this formula, a measured one (COD 9013804) in space group Pnma."]}, "run_times": {"this_property": ["Our DFT code, r²SCAN single point (10 atoms, 72 k-points): 6 s on 4 vCPUs (AMD EPYC).", "Our DFT code, HSE06 single point with band energies (10 atoms, 36 k-points, bands at 4 k-points): 25 s on 16 vCPUs (AMD EPYC).", "Our DFT code, r²SCAN single point with band energies (10 atoms, 192 k-points, bands at 4 k-points): 10 s on 4 vCPUs (AMD EPYC).", "Our DFT code, r²SCAN DFPT Γ-point phonons, permittivity and Born charges with their ground state (10 atoms, 72 k-points, further k-points of its own for the field's response): 20 s on 16 vCPUs (AMD EPYC).", "pydefect, finite-size charge corrections, 17 runs: 2 to 4 s each on 4 vCPUs (AMD EPYC), summing to 48 s.", "Its runs, timed or not, include those on the perfect crystal, and the semilocal search for the defect's structures."]}}